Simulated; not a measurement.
{"formula": "Hf4CuC2S", "space_group": "P-6m2", "property": "magnetic moments under pressure", "method": {"name": "r²SCAN, from cells of slightly less and more volume with the shape and atoms relaxed, at 0 K", "program": "dft", "known_error": "In our tests of r²SCAN on three strongly magnetic metals, the net moment's fall with pressure was within 12% of the measured one in two of them, but three times too small in YFe₂, and in 29 crystals whose d ln m/d ln V was 1 or more, another meta-GGA found no magnetic order in half, and typically differed by a factor of two in the rest."}, "notes": ["The values leave out spin–orbit coupling."], "caution": "Some of these results are doubtful; see the notes after them.", "structure": {"cell": {"a": 3.321, "c": 12.69}, "sites": [["Hf", "2g", 0, 0, 0.357], ["Hf", "2h", "1/3", "2/3", 0.1607], ["Cu", "1a", 0, 0, 0], ["C", "2i", "2/3", "1/3", 0.2612], ["S", "1d", "1/3", "2/3", 0.5]], "relaxed_in": "r²SCAN", "starting_structure": "a calculated one from the Open Quantum Materials Database"}, "values": {"log_moment_slope_with_log_volume": null, "hydrostatic_bulk_modulus_GPa": 159}, "ground_state": {"method": "r²SCAN", "program": "dft", "energy_above_hull_meV_per_atom": 99, "magnetic_order": "ferromagnetic", "kind_of_order_is_decided_in_this_method": false}, "notes_on_the_results": {"notes": ["With 2% less and more volume (steps of 0.02 in ln V), and the shape and atoms relaxed, in the same magnetic order, the pressure changes by +3.30 and −3.05 GPa, which is a bulk modulus of 159 GPa. Each 1% of volume changes a by 0.29% and c by 0.42%.", "The integral of the spin density's size, which is 0.09 μB per atom, changes by −4.43% when squeezed and by −1.91% when stretched. Those make no single slope, as where the spin state changes. The squeezed side alone gives a d ln m/d ln V of 2.21 and the stretched side −0.96, and neither counts as a result.", "Its elastic constants didn't settle whether the structure is mechanically stable, and these results are for it with its symmetry kept.", "The remaining notes are on the crystal's structure and ground state.", "The magnetic order is undecided, since the lowest states are too close to rank with confidence. DFT often gives a metal weak moments that the real one lacks, so this one's may not be real.", "The moments vanish in a run with spin–orbit coupling, so the magnetic order that is given may exist only without it."]}, "run_times": {"this_property": ["r²SCAN relaxation in a fixed cell, 7 runs (8 atoms, 900 k-points, spin-polarised): from 24 s (1 step) to 85 s (4 steps) on 16 vCPUs, summing to 7.6 min."]}}